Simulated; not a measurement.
{"formula": "Sr2Mg3Cd", "space_group": "R-3m", "property": "electric field gradients and quadrupole couplings", "method": {"name": "r²SCAN", "program": "dft", "known_error": "In our tests on 74 crystals, 83 quadrupole couplings of various elements lay typically 10% from the measured ones, and within 25% four times in five, though small ones can be far off."}, "notes": ["The gradients are for atoms at rest. Vzz is the tensor's principal value of largest size. A coupling is the size of eQVzz/h, for the isotope's tabulated quadrupole moment Q (Stone, IAEA, INDC(NDS)-0833, 2021)."], "caution": "Some of these results are doubtful; see the notes after them.", "structure": {"cell": {"a": 6.335, "c": 15.613}, "sites": [["Sr", "6c", 0, 0, 0.3739], ["Mg", "9d", 0.5, 0, 0.5], ["Cd", "3a", 0, 0, 0]], "relaxed_in": "r²SCAN", "starting_structure": "a calculated one, made by putting other elements into a structure from the Materials Project or the Crystallography Open Database and relaxing it with the learned potential PET-OMat"}, "values": {"sites": {"Sr": {"Vzz_1e21_V_per_m2": -0.97, "asymmetry": 0.0, "isotope": "87Sr", "quadrupole_coupling_size_MHz": 7.13, "highest_NQR_line_MHz": 1.19}, "Mg": {"Vzz_1e21_V_per_m2": -0.16, "asymmetry": 0.88, "Vzz_axis": "at 45° to its shortest bond (to Mg)", "isotope": "25Mg", "quadrupole_coupling_size_MHz": 0.785, "highest_NQR_line_MHz": 0.212}, "Cd": {"Vzz_1e21_V_per_m2": 1.07, "asymmetry": 0.0}}}, "ground_state": {"method": "r²SCAN", "program": "dft", "energy_above_hull_meV_per_atom": 15, "magnetic_order": "none"}, "notes_on_the_results": {"notes": ["At Mg, a coarser mesh of k-points changes the gradient by 12%.", "At Sr and Cd, a coarser mesh of k-points may change the gradient by up to a quarter, or by 0.04 × 10²¹ V/m² where it is small.", "Where the asymmetry is near 1, Vzz's sign and axis say little.", "The remaining notes are on the crystal's structure and ground state.", "The crystal lies 15 meV per atom above another structure of this formula, one built by analogy with a form of Th₂Mg₃Cd, in space group P6_3/mmc."]}, "run_times": {"this_property": ["r²SCAN single point with electric field gradients (6 atoms, 13×13×13 k-mesh): 12 s on 16 vCPUs (Intel Xeon).", "r²SCAN single point with electric field gradients (6 atoms, 1,024 k-points): 20 s on 4 vCPUs (Intel Xeon).", "Together these used 4.5 vCPU-minutes."]}}